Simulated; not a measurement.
{"material": "amorphous SiO₂/largely crystalline HfO₂ with an oxide layer of 50% Hg and 50% Yb", "family": "dipole layers between amorphous silica and largely crystalline hafnia", "design": {"dopant": "Yb", "codopant": "Hg", "share": 50}, "added_cations_1e14_per_cm2": {"Hg": 3.63, "Yb": 3.63}, "method": "Learned potentials made this structure. NEP89 quenched the two films, and PET-MAD relaxed them, and then, with every mass set to 25 u, melted the middle of the stack at 5000 K, held it at 3200 K for 4.5 ps, cooled it to 1400 K in 9 ps and then to 100 K, and relaxed it. r²SCAN in VASP at 420 eV (PAW, Γ point, dipole correction) then relaxed it for up to 12 steps, towards 0.12 eV/Å. Atoms tagged 0 stayed where the potentials put them, and those tagged 2 moved as one body. A threshold shift is the vacuum step of a blank, which is the same stack with a layer of HfO₂, less this stack's. The learned potential is poor for open 4f shells, so it melted Lu in place of Yb, and only the DFT relaxation tells the two apart. There Yb is trivalent, with its 4f electrons held in the core, so their levels are left out of the gap. Our DFT code has no PAW file of Eu, Gd or Yb with 4f in the core, so VASP calculated these cells. The undoped ones are our DFT code's.", "check_against_measurements": "This method missed its check: for six elements, differences between mean shifts were 0.32 V off, where 0.25 was allowed and predicting no change gives 0.44. That supports a large change's direction, and not its size. The other quantities are unchecked. No measured shift was compared for Hg. No measured shift was compared for Yb.", "limits": "There is no silicon channel, gate metal or fixed charge, and the layer was put at the interface by hand. The potentials have no explicit long-range electrostatics. PET-MAD's energies favour large dipoles more than r²SCAN's do, so it probably exaggerates differences between layers. The slab's free faces can set its gap. The melt's height is fixed by an assumed volume for each oxide, which the added thickness mostly repeats.", "note": "This is one small glass. Its step scatters from glass to glass by 0.6 to 1.2 V, depending on the layer, so only the mean of many is a prediction. A state's shares are of its weight inside VASP's PAW spheres, and another division would give other shares.", "zero_of_the_shifts": "The blank only adds HfO₂ to HfO₂, which should shift nothing, yet its vacuum step lies 0.26 ± 0.05 V from that of the stack with no layer, for an unknown cause. So the zero of these shifts is unsure by about that much, and those from the blank were mostly more negative than the measured ones.", "r2SCAN": {"vacuum_step_hafnia_less_silica_eV": -0.126, "slab_gap_eV": 1.907, "highest_filled_state_shares": {"O": 0.92, "Si": 0.0, "Hf": 0.07, "Yb": 0.0, "Hg": 0.0}, "lowest_empty_state_shares": {"O": 0.45, "Si": 0.02, "Hf": 0.0, "Yb": 0.02, "Hg": 0.51}, "threshold_shift_V": -1.651, "largest_force_left_eV_per_angstrom": 0.099, "dopants": {"Hg": {"effective_coordination_number": 2.11, "oxygen_bond_angstrom": 2.058, "share_of_its_oxygens_on_Si": 0.62, "share_of_its_oxygens_on_Hf": 0.38}, "Yb": {"effective_coordination_number": 5.29, "oxygen_bond_angstrom": 2.197, "share_of_its_oxygens_on_Si": 0.53, "share_of_its_oxygens_on_Hf": 0.63}}, "Si_O_Si_bridges": 36, "oxygens_on_one_Si": 24, "O_O_bonds": 0}, "structure_from_the_learned_potentials": {"cell_angstrom": [10.5, 10.5, 30.0], "elements": "O O Si O Si Si Si O O O O Si O O O O O O O Si O Si O Si O Si Si O O Si O Si O O O O O Si O O Si O Si Si O O Si O O O O Si Si O O O Si O Si O O O O O O O O Si O Si Si O O O O O Hf O O Hf Hf Hf O O Hf O O O O O Hf O O Hf Hf Hf Hf O O O O O Hf O Hf O O O Hf O O O O O O O Hf Hf Hf Hf Hf O Hf Hf O O O O O O Hf O O Hf O O O Hf O O Hf O O O O Yb Hg O O O O Yb Hg O Hg O O O O Hg Yb Yb", "tags": "101011100100100101101010100100100100001110111010000001001110011101100010112121111111211222211212121111211221211222221111112121111111211112211111111111111111111111", "positions_angstrom": [[3.544, 1.174, 10.221], [4.858, 1.587, 7.89], [5.046, 6.975, 9.76], [4.294, 5.002, 6.969], [8.873, 3.74, 16.26], [3.166, 0.999, 11.809], [2.529, 8.949, 16.624], [9.667, 4.363, 6.373], [8.791, 8.791, 8.516], [1.554, 2.509, 17.028], [9.619, 6.216, 8.036], [8.195, 3.984, 6.994], [8.977, 9.38, 15.636], [8.882, 0.385, 5.422], [7.023, 5.058, 6.638], [9.417, 2.897, 10.883], [2.601, 3.229, 6.157], [3.766, 10.192, 12.604], [6.911, 2.923, 10.911], [2.325, 1.642, 6.258], [1.061, 9.708, 16.676], [7.65, 1.052, 6.268], [8.988, 9.174, 19.001], [9.894, 7.629, 8.773], [1.589, 0.916, 12.018], [5.708, 5.776, 7.225], [1.197, 8.036, 6.497], [0.422, 8.599, 12.683], [0.794, 8.129, 8.094], [0.125, 5.529, 6.943], [5.766, 8.066, 10.658], [8.999, 10.402, 8.522], [2.305, 1.253, 7.861], [1.83, 7.058, 11.021], [0.942, 1.291, 5.515], [7.701, 0.554, 7.82], [5.988, 5.991, 8.813], [3.509, 1.893, 8.768], [5.384, 8.856, 14.168], [1.098, 0.648, 14.743], [2.981, 6.385, 11.952], [0.524, 9.231, 5.644], [3.863, 8.925, 13.67], [2.306, 3.935, 16.875], [7.755, 6.923, 12.826], [8.339, 3.732, 8.591], [8.561, 5.64, 12.284], [3.242, 3.494, 8.777], [4.696, 9.592, 7.334], [5.389, 7.23, 6.564], [7.774, 2.646, 6.215], [4.857, 0.524, 6.632], [4.173, 8.086, 7.241], [8.119, 5.262, 10.752], [3.883, 7.493, 8.735], [3.593, 0.827, 5.649], [8.251, 3.704, 10.202], [3.693, 4.779, 19.851], [0.377, 7.428, 11.63], [1.544, 5.079, 7.603], [6.196, 0.616, 5.734], [0.274, 2.769, 13.298], [4.224, 5.963, 10.847], [9.909, 7.633, 10.366], [0.556, 6.672, 5.876], [8.78, 0.197, 10.124], [10.186, 6.074, 12.305], [10.387, 0.167, 6.002], [2.803, 8.039, 6.381], [2.924, 4.26, 7.372], [0.62, 1.209, 13.29], [10.269, 0.291, 7.612], [5.325, 2.838, 21.138], [8.796, 0.758, 21.719], [6.279, 4.518, 22.755], [9.374, 2.271, 15.676], [2.004, 6.264, 23.731], [5.322, 6.26, 21.273], [3.9, 3.667, 17.023], [8.008, 8.512, 17.236], [5.37, 10.201, 18.502], [5.654, 6.579, 19.219], [0.297, 0.831, 18.993], [8.769, 8.071, 21.68], [9.69, 1.015, 23.509], [10.088, 5.488, 19.831], [1.175, 7.724, 19.825], [6.278, 1.017, 22.762], [8.476, 2.765, 23.856], [3.334, 8.016, 23.693], [7.167, 6.27, 22.136], [3.586, 7.562, 12.86], [7.246, 3.55, 16.102], [2.005, 9.761, 23.735], [4.253, 7.992, 21.902], [7.168, 2.766, 22.137], [9.735, 7.413, 19.859], [8.474, 6.26, 23.852], [7.085, 6.969, 16.194], [5.4, 5.664, 14.448], [7.142, 1.363, 14.25], [4.0, 7.813, 19.833], [9.691, 4.516, 23.496], [6.614, 9.993, 16.762], [2.642, 6.478, 19.111], [3.33, 1.013, 23.682], [0.253, 2.757, 22.793], [6.927, 10.446, 20.029], [7.168, 9.767, 22.14], [7.628, 6.374, 20.097], [2.849, 6.27, 21.885], [8.473, 9.761, 23.862], [0.252, 6.263, 22.796], [0.252, 9.761, 22.804], [6.277, 8.017, 22.763], [0.965, 4.51, 24.569], [4.165, 4.514, 21.864], [4.303, 1.066, 21.817], [7.299, 1.335, 16.304], [8.428, 4.481, 19.542], [0.124, 9.224, 14.581], [5.872, 1.618, 17.726], [9.69, 8.016, 23.505], [6.478, 7.204, 14.329], [3.332, 4.517, 23.681], [9.714, 0.412, 13.167], [9.221, 3.85, 17.826], [2.728, 9.757, 21.794], [8.751, 0.995, 17.632], [6.359, 8.302, 18.557], [0.448, 6.222, 16.649], [5.152, 9.736, 21.544], [0.964, 1.016, 24.578], [0.243, 1.099, 16.882], [4.134, 0.962, 19.697], [2.117, 7.472, 17.218], [8.559, 4.49, 21.759], [2.003, 2.762, 23.729], [0.963, 8.01, 24.576], [9.682, 4.954, 15.569], [8.742, 0.684, 19.637], [9.485, 7.063, 17.724], [6.389, 4.657, 18.639], [2.924, 2.763, 21.906], [3.705, 9.648, 17.451], [4.77, 2.993, 18.982], [5.253, 4.101, 11.096], [7.927, 2.593, 20.148], [2.446, 5.115, 12.691], [3.784, 2.352, 12.502], [8.521, 4.357, 13.231], [8.642, 2.279, 12.757], [1.582, 10.298, 20.166], [4.391, 6.283, 17.733], [7.27, 9.384, 10.52], [0.446, 7.289, 15.028], [1.671, 5.007, 17.972], [2.834, 8.971, 14.96], [1.845, 4.757, 15.556], [5.399, 1.852, 13.533], [5.566, 5.008, 16.452], [0.665, 4.728, 13.785]]}, "structure_after_r2SCAN": {"cell_angstrom": [10.5, 10.5, 30.0], "elements": "O O Si O Si Si Si O O O O Si O O O O O O O Si O Si O Si O Si Si O O Si O Si O O O O O Si O O Si O Si Si O O Si O O O O Si Si O O O Si O Si O O O O O O O O Si O Si Si O O O O O Hf O O Hf Hf Hf O O Hf O O O O O Hf O O Hf Hf Hf Hf O O O O O Hf O Hf O O O Hf O O O O O O O Hf Hf Hf Hf Hf O Hf Hf O O O O O O Hf O O Hf O O O Hf O O Hf O O O O Yb Hg O O O O Yb Hg O Hg O O O O Hg Yb Yb", "tags": "101011100100100101101010100100100100001110111010000001001110011101100010112121111111211222211212121111211221211222221111112121111111211112211111111111111111111111", "positions_angstrom": [[3.666, 1.205, 10.215], [4.858, 1.587, 7.89], [5.085, 7.006, 9.738], [4.294, 5.002, 6.969], [9.337, 3.798, 16.221], [3.4, 1.03, 11.82], [3.019, 8.99, 16.633], [9.667, 4.363, 6.373], [8.791, 8.791, 8.516], [2.083, 2.504, 16.996], [9.619, 6.216, 8.036], [8.195, 3.984, 6.994], [9.493, 9.384, 15.653], [8.882, 0.385, 5.422], [7.023, 5.058, 6.638], [9.536, 2.905, 10.829], [2.601, 3.229, 6.157], [4.086, 10.253, 12.577], [7.013, 2.946, 10.943], [2.325, 1.642, 6.258], [1.567, 9.763, 16.703], [7.65, 1.052, 6.268], [9.56, 9.224, 18.953], [9.894, 7.629, 8.773], [1.836, 0.897, 12.05], [5.708, 5.776, 7.225], [1.197, 8.036, 6.497], [0.545, 8.581, 12.692], [0.794, 8.129, 8.094], [0.125, 5.529, 6.943], [5.812, 8.116, 10.598], [8.999, 10.402, 8.522], [2.305, 1.253, 7.861], [1.969, 7.085, 11.032], [0.942, 1.291, 5.515], [7.701, 0.554, 7.82], [5.988, 5.991, 8.813], [3.509, 1.893, 8.768], [5.737, 8.898, 14.058], [1.426, 0.684, 14.727], [3.154, 6.463, 11.954], [0.524, 9.231, 5.644], [4.199, 8.976, 13.622], [2.814, 3.938, 16.841], [8.024, 6.986, 12.768], [8.339, 3.732, 8.591], [8.754, 5.638, 12.268], [3.242, 3.494, 8.777], [4.696, 9.592, 7.334], [5.389, 7.23, 6.564], [7.774, 2.646, 6.215], [4.857, 0.524, 6.632], [4.173, 8.086, 7.241], [8.268, 5.275, 10.742], [3.883, 7.493, 8.735], [3.593, 0.827, 5.649], [8.333, 3.709, 10.208], [4.338, 4.866, 19.813], [0.5, 7.428, 11.617], [1.544, 5.079, 7.603], [6.196, 0.616, 5.734], [0.555, 2.823, 13.234], [4.335, 6.001, 10.837], [10.009, 7.64, 10.363], [0.556, 6.672, 5.876], [8.864, 0.22, 10.124], [10.392, 6.029, 12.274], [10.387, 0.167, 6.002], [2.803, 8.039, 6.381], [2.924, 4.26, 7.372], [0.868, 1.252, 13.306], [10.269, 0.291, 7.612], [5.95, 2.888, 21.092], [9.414, 0.804, 21.668], [6.91, 4.575, 22.696], [9.822, 2.328, 15.64], [2.635, 6.321, 23.673], [5.942, 6.321, 21.256], [4.418, 3.705, 16.972], [8.53, 8.528, 17.252], [5.925, 10.215, 18.501], [6.218, 6.593, 19.208], [0.856, 0.88, 18.945], [9.39, 8.117, 21.628], [10.32, 1.072, 23.451], [10.686, 5.553, 19.761], [1.758, 7.797, 19.768], [6.908, 1.074, 22.704], [9.106, 2.822, 23.798], [3.965, 8.073, 23.634], [7.798, 6.327, 22.078], [3.778, 7.658, 12.81], [7.713, 3.595, 16.113], [2.635, 9.818, 23.677], [4.882, 8.057, 21.865], [7.798, 2.824, 22.078], [10.331, 7.48, 19.803], [9.104, 6.317, 23.793], [7.57, 7.026, 16.177], [5.807, 5.792, 14.452], [7.428, 1.425, 14.275], [4.578, 7.837, 19.814], [10.322, 4.573, 23.438], [7.158, 10.019, 16.768], [3.224, 6.526, 19.07], [3.961, 1.071, 23.624], [0.884, 2.815, 22.735], [7.527, 10.512, 19.966], [7.798, 9.825, 22.081], [8.217, 6.429, 20.045], [3.478, 6.318, 21.852], [9.104, 9.819, 23.804], [0.883, 6.32, 22.737], [0.882, 9.818, 22.746], [6.908, 8.074, 22.705], [1.595, 4.568, 24.511], [4.805, 4.573, 21.832], [4.94, 1.112, 21.792], [7.783, 1.371, 16.305], [9.022, 4.552, 19.498], [0.601, 9.178, 14.609], [6.384, 1.639, 17.706], [10.32, 8.073, 23.447], [6.888, 7.315, 14.354], [3.963, 4.574, 23.623], [9.966, 0.479, 13.175], [9.79, 3.948, 17.76], [3.365, 9.816, 21.752], [9.265, 1.067, 17.609], [6.912, 8.334, 18.564], [0.96, 6.205, 16.656], [5.79, 9.788, 21.486], [1.595, 1.073, 24.52], [0.733, 1.136, 16.853], [4.721, 1.0, 19.681], [2.622, 7.492, 17.186], [9.18, 4.56, 21.706], [2.634, 2.82, 23.671], [1.594, 8.067, 24.518], [10.089, 5.042, 15.507], [9.336, 0.74, 19.594], [10.015, 7.095, 17.693], [6.953, 4.7, 18.604], [3.562, 2.823, 21.863], [4.246, 9.658, 17.416], [5.342, 3.026, 18.963], [5.35, 4.135, 11.167], [8.557, 2.659, 20.106], [2.735, 5.159, 12.704], [4.034, 2.386, 12.502], [8.661, 4.369, 13.224], [8.897, 2.302, 12.754], [2.215, 10.384, 20.102], [4.944, 6.348, 17.709], [7.346, 9.416, 10.58], [0.967, 7.268, 15.02], [2.246, 5.038, 17.943], [3.221, 9.048, 14.942], [2.239, 4.708, 15.529], [5.645, 1.906, 13.605], [6.072, 5.065, 16.427], [0.982, 4.762, 13.793]]}, "run_times": ["melt and quench of 2 cells with the learned potential PET-MAD, 64 runs (162 atoms): 2,066 to 5,110 s each on 4 vCPUs (AMD EPYC, Intel Xeon).", "r²SCAN relaxation in VASP, 114 runs (162 atoms): 1,235 to 19,064 s each on 16 vCPUs (AMD EPYC, Intel Xeon).", "HSE06 single point in VASP, 3 runs (162 atoms): 1,603 to 1,974 s each on 16 vCPUs (AMD EPYC)."]}